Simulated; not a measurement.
{"formula": "La2Pd2Zn15", "space_group": "R-3m", "property": "plasma frequency and Fermi velocity", "method": {"name": "r²SCAN", "program": "The DFT code and BoltzTraP2 26.3.1", "known_error": "In our tests on 28 metals, its plasma frequencies missed the measured ones by 13% in the median and were mostly too high, most of all in the magnets Fe and FeSn, at 1.7 and 2.6 times the measured."}, "notes": ["BoltzTraP2 interpolated the bands from 12546 irreducible k-points. The sums over the Fermi surface are at 300 K, without spin–orbit coupling. The plasma frequency is Drude's, unscreened. All electrons are taken to have one mean free path λ, which isn't calculated. Correlations that make electrons heavier are left out."], "structure": {"cell": {"a": 9.037, "c": 13.166}, "sites": [["La", "6c", 0, 0, 0.339], ["Pd", "6c", 0, 0, 0.1091], ["Zn", "9d", 0.5, 0, 0.5], ["Zn", "18f", 0.282, 0, 0], ["Zn", "18h", 0.1658, 0.8342, 0.4891]], "relaxed_in": "r²SCAN", "starting_structure": "a calculated one from the Alexandria database"}, "values": {"plasma_frequency_eV": 3.71, "rms_fermi_velocity_1e5_m_per_s": 4.94, "resistivity_times_mean_free_path_1e-16_ohm_m2": 18.9, "lowest_plasma_frequency_eV": 3.33, "highest_plasma_frequency_eV": 4.37, "resistivity_times_mean_free_path_along_best_axis_1e-16_ohm_m2": 14.3, "resistivity_times_mean_free_path_along_worst_axis_1e-16_ohm_m2": 22.6}, "ground_state": {"method": "r²SCAN", "program": "dft", "energy_above_hull_meV_per_atom": 7, "magnetic_order": "none"}, "notes_on_the_results": {"notes": ["The plasma frequency is 3.33 eV in the ab plane and 4.37 along c, with a root mean square of 3.71. On their own k-mesh, these sums have 0.35 states per eV and atom at the Fermi level.", "The resistivity times λ is 22.6 × 10⁻¹⁶ Ω m² in the ab plane and 14.3 along c, with a harmonic mean of 18.9."]}, "run_times": {"this_property": ["r²SCAN single point with band energies, 23 runs (19 atoms, 175 k-points): from 19 s (bands at 35 k-points) to 3.1 min (bands at 1,353 k-points) on 16 vCPUs, summing to 33 min.", "BoltzTraP2, band interpolation and Boltzmann transport, 5 runs (19 atoms, 8 bands): from 2 s (35 irreducible k-points) to 11 s (1,353 irreducible k-points) on 4 vCPUs (Intel Xeon), summing to 25 s.", "BoltzTraP2, band interpolation and Boltzmann transport, 2 runs (19 atoms, 8 bands): 58 s (3,984 irreducible k-points) and 11 min (12,546 irreducible k-points) on 32 vCPUs (Intel Xeon).", "Together these used 15 vCPU-hours."]}}